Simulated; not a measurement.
{"formula": "Ba2CaF6", "space_group": "Immm", "property": "point defect", "of": {"defect": "La on Ba's site"}, "method": {"name": "HSE06 supercell at one k-point, with the atoms held where r²SCAN left them after a search in PBEsol, and corrected for its size", "program": "VASP 6.6.1, with our DFT code for the band gap and the permittivities, and pydefect 0.10.1 for the correction"}, "notes": ["Charges from +1 to −3 were calculated, in a supercell of 72 atoms whose images lie 10.3 Å apart. There, at one mean-value k-point, away from Γ, VASP relaxed 22 defect structures with PBEsol, and then, with r²SCAN, the best at each charge that the defect held. A relaxation stops, often at its first step in the second functional, once it is predicted to gain under 4 meV more in the first or 8 meV in the second, and that gain is counted. One that runs out of steps may have up to 50 meV left. The size correction (after Kumagai and Oba) uses a static permittivity of 7.6 to 11.1 by axis.", "VASP then ran HSE06 on four of the defect's structures and on the perfect cell, with the atoms held. Those are the states that were stable in r²SCAN or might become so, with any other spin that lay lowest in PBEsol but that neither of the two could hold, and the hybrid hasn't tested any other charge. The valence-band top is the perfect cell's highest level, moved by r²SCAN's step from its k-point to the true top, and the gap of 8.7 eV is HSE06's by our DFT code.", "Where La has a partly filled d or f shell, its levels are less sure, since its structures and spins come from semilocal functionals, and a hybrid too can misplace such a shell.", "This La has its usual valence at a charge of +1, so at −2 the last electrons may be trapped on the host's atoms beside it. Only the nearest neighbours are listed, so longer bonds may be left out.", "The remaining notes are on the crystal's structure and ground state.", "The gap of a halide in r²SCAN is typically 25 to 35% too narrow, by our tests."], "caution": "Some of these results are doubtful; see the notes after them.", "structure": {"cell": {"a": 4.219, "b": 5.993, "c": 12.493}, "sites": [["Ba", "4i", 0, 0, 0.3368], ["Ca", "2a", 0, 0, 0], ["F", "4h", 0, 0.278, 0.5], ["F", "8l", 0, 0.2347, 0.1536]], "relaxed_in": "r²SCAN", "starting_structure": "a calculated one from the Alexandria database"}, "values": {"host_band_gap_eV": 8.66, "stable_charges": null, "transition_levels": [{"charges": "+1/-2", "above_valence_band_eV": null, "below_conduction_band_eV": null}]}, "ground_state": {"method": "r²SCAN", "program": "our DFT code", "energy_above_hull_meV_per_atom": 43, "magnetic_order": "none"}, "notes_on_the_results": {"notes": ["The study in r²SCAN has these doubts. At a charge of 0 the electron settles on La, whose empty 4f levels r²SCAN puts too low, so that charge's energy and levels aren't settled. The hybrid ran only on its structures, so a level beside a charge of 0 isn't settled here either.", "As the Fermi level rises through the gap, the defect's charge seems to go from +1 to −2. (+1/−2) isn't settled: at a charge of 0, the study in r²SCAN, with self-interaction taken out, traps its electron, and the hybrid binds it less than that study does, and by under 0.6 eV if at all, on a structure from that study. The charge of +1 may not be stable at all, since the state at a charge of −1 may lie lower. The charge of −2 may not be stable at all, since the state at a charge of 0 may lie lower.", "Counting from the valence-band top, the study from r²SCAN's energies, in the same gap, has (+1/0) at 6.32 eV. That study's energy at a charge of 0 isn't plain r²SCAN's, whose self-interaction tends to spread a carrier. The trapped electron's energy is taken from its orbital, as calculated in the same structure without that carrier. Not all of that study's levels are settled.", "At a charge of +1, it has 8 F at 2.41 to 2.48 Å, where Ba had 8 F at 2.63 to 2.69 Å. At a charge of −2, with one unpaired electron and 47% of the atoms' spin on one La, it has 6 F at 2.46 to 2.52 Å, where Ba had 8 F at 2.63 to 2.69 Å (of which 2 F are now 4.73 to 4.81 Å away), and 2 F atoms have moved 1.9 to 2.0 Å away from the defect's site.", "With self-interaction taken out, the study in r²SCAN traps an electron 2.34 eV from the conduction-band bottom, at a charge of 0. Methods can differ by half an eV or more on such a carrier, even on one structure.", "These further numbers aren't settled. A state at a charge of 0 isn't counted, since a carrier is bound less than in r²SCAN with its self-interaction taken out. If it is counted, then by HSE06's own states, at +1, 0, −2 and −3, (+1/−2) lies 0.46 eV below the conduction-band bottom, and the metastable (+1/0) lies 0.10 eV below the conduction-band bottom.", "No starting structure put a second electron into the first one's distortion, so a state with two may lie lower than any here, which would deepen its level or add one.", "HSE06 often makes so wide a gap too narrow, by a few tenths of an eV or, in the widest, by over 2 eV, so levels may lie further from one edge or both than is given, and one just inside the true gap may be missed."], "on_the_method": {"known_error": "Twenty donors' levels were 0.13 eV from measured ones on average, but the eight deeper than 0.1 eV were 0.3 off and the worst 1.2."}}, "run_times": {"this_property": ["Our DFT code, r²SCAN single point (9 atoms, 64 k-points): 6 s on 4 vCPUs (Intel Xeon).", "Our DFT code, HSE06 single point with band energies (9 atoms, 48 k-points, bands at 5 k-points): 29 s on 16 vCPUs (AMD EPYC).", "Our DFT code, r²SCAN single point with band energies (9 atoms, 135 k-points, bands at 4 k-points): 9 s on 4 vCPUs (Intel Xeon).", "Our DFT code, r²SCAN DFPT Γ-point phonons, permittivity and Born charges with their ground state (9 atoms, 64 k-points, further k-points of its own for the field's response): 17 s on 16 vCPUs (AMD EPYC).", "pydefect, finite-size charge corrections, 33 runs: 2 to 5 s each on 4 vCPUs, summing to 82 s.", "Its runs, timed or not, include those on the perfect crystal, and the semilocal search for the defect's structures."]}}